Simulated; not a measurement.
{"formula": "MoSeS", "space_group": "P-3m1", "property": "point defect", "of": {"defect": "Ni on Mo's site"}, "method": {"name": "HSE06 supercell at one k-point, with the atoms held where r²SCAN+rVV10 left them after a search in PBEsol, and corrected for its size", "program": "VASP 6.6.1, with our DFT code for the band gap and the permittivities, and pydefect 0.10.1 for the correction", "known_error": "Twelve levels of V to Ni in five semiconductors, none an oxide or halide, lay 0.2 eV too near the valence band on average and up to 0.75."}, "notes": ["Charges from +2 to −4 were calculated, in a supercell of 54 atoms whose images lie 9.7 Å apart. There, at one mean-value k-point, away from Γ, VASP relaxed 38 defect structures with PBEsol, and then, with r²SCAN+rVV10, the best at each charge that the defect held. A relaxation stops, often at its first step in the second functional, once it is predicted to gain under 4 meV more in the first or 8 meV in the second, and that gain is counted. One that runs out of steps may have up to 50 meV left. The size correction (after Kumagai and Oba) uses a static permittivity of 6.3 to 15.8 by axis.", "Only the nearest neighbours are listed, so longer bonds may be left out."], "caution": "Some of these results are doubtful; see the notes after them.", "values": {"host_band_gap_eV": 1.26, "stable_charges": [0, -1, -2], "further_charges_may_be_stable": true, "transition_levels": [{"charges": "0/-1", "above_valence_band_eV": 0.56, "below_conduction_band_eV": 0.7}, {"charges": "-1/-2", "above_valence_band_eV": 1.14, "below_conduction_band_eV": 0.12}]}, "structure": {"cell": {"a": 3.238, "c": 12.775}, "sites": [["Mo", "2d", "1/3", "2/3", 0.2401], ["Se", "2d", "1/3", "2/3", 0.6276], ["S", "2d", "1/3", "2/3", 0.8791]], "relaxed_in": "r²SCAN+rVV10", "starting_structure": "a calculated one from the Open Quantum Materials Database"}, "ground_state": {"method": "r²SCAN+rVV10", "program": "our DFT code", "energy_above_hull_meV_per_atom": 10, "magnetic_order": "none"}, "notes_on_the_results": {"notes": ["VASP then ran HSE06 on seven of the defect's structures and on the perfect cell, with the atoms held. Those are the states that were stable in r²SCAN or might become so, with any other spin that lay lowest in PBEsol but that neither of the two could hold, and the hybrid hasn't tested any other charge. The valence-band top is the perfect cell's highest level, moved by r²SCAN's step from its k-point to the true top, and the gap of 1.3 eV is HSE06's by our DFT code.", "As the Fermi level rises through the gap, the defect's charge goes from 0 to −1, then −2. (0/−1) lies 0.56 eV above the valence-band top and 0.70 eV below the conduction-band bottom. (−1/−2) lies 1.14 eV above the valence-band top and 0.12 eV below the conduction-band bottom. No positive state was found to be stable in the gap (though the crossing (+1/0) lies only 0.07 eV inside the valence band).", "Counting from the valence-band top, the study from r²SCAN+rVV10's energies, in the same gap, has (+1/0) at 0.06 eV; (0/−1) at 0.55 eV; (−1/−2) at 1.04 eV.", "At a charge of −2, it has 3 S at 2.19 to 2.35 Å and 2 Se at 2.33 Å, where Mo had 3 S at 2.41 Å and 3 Se at 2.52 Å (of which 1 Se is now 3.36 Å away), and lies 0.6 Å off the site. At a charge of −1, with one unpaired electron and 72% of the atoms' spin on four Mo, it has 3 S at 2.20 to 2.37 Å and 2 Se at 2.34 Å, where Mo had 3 S at 2.41 Å and 3 Se at 2.52 Å (of which 1 Se is now 3.35 Å away), and lies 0.6 Å off the site. At a charge of 0, with two unpaired electrons and 77% of the atoms' spin on four Mo, it has 3 S at 2.20 to 2.36 Å and 2 Se at 2.36 Å, where Mo had 3 S at 2.41 Å and 3 Se at 2.52 Å (of which 1 Se is now 3.35 Å away), and lies 0.6 Å off the site.", "Where Ni has a partly filled d or f shell, its levels are less sure, since its structures and spins come from semilocal functionals, and a hybrid too can misplace such a shell. At a charge of −4 a state with two unpaired electrons lay lowest in PBEsol, but had some of its charge in a band. So the one that was kept, with no unpaired electrons, may be an excited state, and that charge more stable than it seems. That near the conduction-band bottom, and at so high a charge, (−1/−2) may not lie in the gap at all, given the error of the correction for the cell's size.", "These further numbers aren't settled. A state at a charge of −4 isn't counted, since a carrier is held only weakly or loosely, and a distortion that wasn't calculated might trap it. If it is counted, then by HSE06's own states, at +1, 0, −1, −2, −3 and −4, the uncounted state at a charge of −4 misses being stable by 0.05 eV. The energy of so spread an electron depends on the cell. At its one k-point, the perfect crystal's lowest empty level lies 0.36 eV above the conduction-band bottom, and the electron gains up to 0.13 eV by exchange with itself.", "In r²SCAN another spin lay about as low at a charge of 0, −1 and −2. The hybrid may not have been run with that spin, so such a charge may be more stable than it seems here.", "The remaining notes are on the crystal's structure and ground state.", "At its size, the gap in r²SCAN+rVV10 is typically 20 to 40% too narrow, by our tests, and can be under half the real one."]}, "run_times": {"this_property": ["Our DFT code, r²SCAN single point, 2 runs (6 atoms): 5 s (98 k-points) and 9 s (432 k-points) on 4 vCPUs.", "Our DFT code, r²SCAN single point with band energies, 3 runs (6 atoms, 225 k-points): from 5 s (bands at 21 k-points) to 13 s (bands at 179 k-points) on 4 vCPUs (AMD EPYC), summing to 26 s.", "Our DFT code, HSE06 single point with band energies (6 atoms, 225 k-points, bands at 1 k-point): 59 s on 16 vCPUs (AMD EPYC).", "Our DFT code, HSE06 single point (6 atoms, 225 k-points): 38 s on 16 vCPUs (AMD EPYC).", "Our DFT code, r²SCAN single point with band energies (6 atoms, 225 k-points, bands at 4 k-points): 6 s on 4 vCPUs (AMD EPYC).", "Our DFT code, r²SCAN DFPT Γ-point phonons, permittivity and Born charges with their ground state (6 atoms, 225 k-points, further k-points of its own for the field's response): 25 s on 16 vCPUs (AMD EPYC).", "pydefect, finite-size charge corrections, 57 runs: 2 to 3 s each on 4 vCPUs, summing to 2.1 min.", "Its runs, timed or not, include those on the perfect crystal, and the semilocal search for the defect's structures."]}}